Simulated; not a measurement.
{"formula": "YGaSn2", "space_group": "P4/mmm", "property": "relaxed structure and formation energy", "method": {"name": "r²SCAN", "program": "dft", "known_error": "On alloys and other crystals with few anions or none in our tests, it missed measured formation enthalpies by 0.05 eV per atom and volumes by 1.5% on average. Its competing phases and elements may have used any of our builds. Put on one zero, their energies agreed within 0.13 meV per atom in nine of ten, but about one magnetic run in fifty ended in another state."}, "notes": ["A learned potential took the relaxation's first steps, and DFT finished it. No distortion of lower symmetry was looked for, except any that an order of spins or orbitals brings, so the crystal may be unstable against one.", "The values with spin–orbit coupling rest on a further run, with no atom moved. All the others leave it out.", "The hull is built from a list of measured and predicted phases of these elements, in the same method. Most of those were relaxed by a learned potential and then loosely by DFT, which in a few left the potential's cell as it was.", "In our tests the cohesive energies of 22 transition metals missed by 0.4 eV per atom on average, and a compound carries its elements' errors in proportion.", "The states at the Fermi level are averaged over about 0.1 eV.", "The formation energy is relative to hcp Y (ferromagnetic in r²SCAN, unlike the real metal; the moments lower that metal by about 40 meV per Y atom), α-Ga and grey Sn.", "r²SCAN puts grey tin, the reference for Sn, about 0.1 eV per atom too far below white tin, the metal (against the real difference in Mehl et al., arXiv:2010.07168). So a metal's formation energy can be about 0.1 eV too high for each Sn atom, as our fit to measured intermetallics also finds, with a wide scatter. That changes its energy above the hull only where elemental Sn is a competing phase."], "structure": {"cell": {"a": 4.491, "c": 4.709}, "sites": [["Y", "1a", 0, 0, 0], ["Ga", "1c", 0.5, 0.5, 0], ["Sn", "2e", 0, 0.5, 0.5]], "relaxed_in": "r²SCAN", "before_relaxation": {"source": "a calculated one from the Alexandria database", "space_group": "P4/mmm", "cell": {"a": 4.527, "c": 4.728}, "sites": [["Y", "1a", 0, 0, 0], ["Ga", "1c", 0.5, 0.5, 0], ["Sn", "2e", 0, 0.5, 0.5]]}}, "values": {"formation_energy_eV_per_atom": -0.45, "energy_above_hull_meV_per_atom": 80, "cohesive_energy_eV_per_atom": 3.82, "band_gap_eV": 0.0, "states_at_fermi_level_per_eV_per_atom": 0.35, "unenhanced_sommerfeld_coefficient_mJ_per_K2_per_mol_of_atoms": 0.82, "density_g_per_cm3": 6.92, "volume_Å3_per_atom": 23.74, "magnetic_order": "none", "formation_energy_with_spin_orbit_eV_per_atom": -0.45, "band_gap_with_spin_orbit_eV": 0.0, "states_at_fermi_level_with_spin_orbit_per_eV_per_atom": 0.35, "dimensions_of_bonding": 3, "is_polar": false, "nearest_neighbours_Å": {"Sn–Sn": 3.18, "Y–Ga": 3.18}, "neighbours": {"Y": "4 Ga at 3.18 Å and 8 Sn at 3.25 Å [cuboctahedron]", "Ga": "4 Y at 3.18 Å and 8 Sn at 3.25 Å [cuboctahedron]", "Sn": "4 Sn at 3.18 Å, 4 Y at 3.25 Å and 4 Ga at 3.25 Å"}, "lowest_mixture_of_other_formulas": [{"formula": "Y2Sn5", "space_group": "Pmmn", "share_of_atoms": 0.438, "formation_energy_eV_per_atom": -0.549, "structure_is_by_analogy": true}, {"formula": "YGa2", "space_group": "P6/mmm", "share_of_atoms": 0.375, "formation_energy_eV_per_atom": -0.773, "structure_is_from": "the Materials Project"}, {"formula": "Sn", "share_of_atoms": 0.188}], "energy_above_that_mixture_meV_per_atom": 80}, "notes_on_the_results": {"notes": ["Another structure of this formula, one from Alexandria in space group I4/mmm, lies 1 meV per atom above the crystal, which counts as a tie, and has nearly the same volume.", "No lower state came from starting with parallel or opposed spins."]}, "run_times": {"relaxation_and_ground_state": ["The learned potential PET-MAD, first guess at the structure, which DFT may not use (4 atoms): 13 s on 4 vCPUs (Intel Xeon).", "r²SCAN single point, 12 runs: from 5 s (4 atoms, 320 k-points, light settings) to 12 s (8 atoms, 192 k-points, spin-polarised, light settings) on 4 vCPUs (AMD EPYC), summing to 1.7 min.", "r²SCAN relaxation (4 atoms, 392 k-points, 6 steps): 10 s on 4 vCPUs (AMD EPYC).", "r²SCAN relaxation (4 atoms, 2,178 k-points, 5 steps): 10 s on 16 vCPUs (AMD EPYC).", "r²SCAN single point with band energies (4 atoms, 432 k-points, bands at 228 k-points): 11 s on 4 vCPUs (AMD EPYC).", "r²SCAN single point with density of states (4 atoms, 1,458 k-points): 14 s on 4 vCPUs (AMD EPYC).", "r²SCAN+SOC single point with density of states (4 atoms, 1,458 k-points): 15 s on 16 vCPUs (AMD EPYC).", "Together these used 17 vCPU-minutes."]}}